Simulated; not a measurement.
{"formula": "NiSnF4", "space_group": "C2", "property": "refractive index and optical absorption", "method": {"name": "r²SCAN+U+rVV10 by independent particles, moved to HSE06's gap, without excitons, local fields, phonons or spin–orbit coupling", "program": "dft", "known_error": "We have no test on magnets, and in our tests on 54 other crystals with direct gaps over 1.2 eV, it missed the refractive index measured below the gap by 3% on average."}, "notes": ["In a magnet one shift for all transitions is crude, and those within an ion's own shell, which colour many such crystals, are missing. Local fields would lower the index and the absorption most for light polarised perpendicular to its layers. In our tests on four layered semiconductors, that index less the one within the layers was 0.2 to 0.6 too high, so a large birefringence may be half the real one, and a small one many times too small or of the wrong sign.", "The onsets share the error of HSE06's gap. In our tests on 44 magnetic insulators of 3d metals, HSE06 missed the measured gap, mostly an edge of absorption, by 0.7 eV on average, and was usually too wide.", "Coordinates of k are in the reciprocal axes of the conventional cell.", "The remaining notes are on the crystal's structure and ground state.", "In our tests on five chlorides and bromides, the gap in r²SCAN with a U was up to 1.5 eV too narrow. We have tested no fluoride, whose gap may be several eV too narrow.", "r²SCAN+U+rVV10 can choose the wrong magnetic order, or give one to a crystal that really has none."], "caution": "The crystal's structure or ground state is in some doubt; see the notes after the results.", "values": {"refractive_index_at_long_wavelengths": 1.8, "electronic_permittivity": 3.23, "refractive_index_at_589_nm": 1.85, "refractive_index_at_589_nm_by_polarisation": {"perpendicular to the bc plane": 1.77, "along c": 1.83, "along b": 1.95}, "birefringence_at_long_wavelengths": 0.135, "birefringence_at_589_nm": 0.181, "abbe_number": 20, "onset_of_direct_absorption_at_1_per_μm_eV": 4.08, "onset_above_band_gap_eV": 0.02, "onset_of_direct_absorption_at_10_per_μm_eV": 4.29, "direct_absorption_at_589_nm_per_μm": 0, "efficiency_of_an_ideal_solar_cell_0.5_μm_thick_by_direct_absorption_percent": 0.0}, "structure": {"cell": {"a": 13.128, "b": 5.446, "c": 4.887, "beta": 109.1}, "sites": [["Ni", "2a", 0, 0, 0], ["Ni", "2b", 0, 0.4713, 0.5], ["Sn", "4c", 0.2127, 0.6195, 0.237], ["F", "4c", 0.057, 0.7301, 0.2949], ["F", "4c", 0.0661, 0.2432, 0.2983], ["F", "4c", 0.1403, 0.455, 0.8318], ["F", "4c", 0.1515, 0.9372, 0.9743]], "relaxed_in": "r²SCAN+U+rVV10 (U = 2.4 eV on Ni)", "starting_structure": "a calculated one from the Alexandria database"}, "ground_state": {"method": "r²SCAN+U+rVV10", "program": "dft", "energy_above_hull_meV_per_atom": 47, "magnetic_order": "ferrimagnetic"}, "notes_on_the_results": {"notes": ["Every transition is moved up by 0.71 eV, which makes the least direct gap 4.08 eV, as in HSE06. That is also its band gap, to within 0.02 eV.", "The transition across r²SCAN+U+rVV10's least direct gap, at the zone-boundary point k = (1, 0, 0), is allowed: its Kane energy 2|p|²/m is 1.88 eV, as a mean over polarisations.", "Some polarisation reaches 1 per μm at 4.08 eV, and at 4.62 eV all of them do, a spread of 0.55 eV. The first polarisation lies along b and the last perpendicular to the bc plane, 90° apart.", "Up to 11 eV, the mean ε₂, smoothed by 0.1 eV, has peaks of 3.3 at 4.7 eV, 3.0 at 6.6 eV and 3.6 at 7.6 eV.", "The remaining notes are on the crystal's structure and ground state.", "Another structure of this formula, one from Alexandria in space group P-1, lies 31 meV per atom below the crystal.", "Its opposed Ni moments are equal, as in an antiferromagnet, and it counts as ferrimagnetic only because no symmetry relates their sites."]}, "run_times": {"this_property": ["HSE06 single point with band energies (12 atoms, 32 k-points, bands at 3 k-points, spin-polarised): 29 s on 16 vCPUs (AMD EPYC).", "r²SCAN+U+rVV10 single point with independent-particle optics (12 atoms, 240 k-points, 120-point k-mesh for the optics, 107 bands, k·p interpolation between the k-points, spin-polarised): 52 s on 16 vCPUs (AMD EPYC).", "r²SCAN+U+rVV10 single point with independent-particle optics (12 atoms, 240 k-points, 1 k-point for the optics, 30 empty bands, spin-polarised): 62 s on 16 vCPUs (AMD EPYC).", "Together these used 38 vCPU-minutes."]}}